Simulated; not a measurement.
{"formula": "Ba3Sr2Ca2In4", "space_group": "P-3m1", "property": "electric field gradients and quadrupole couplings", "method": {"name": "r²SCAN", "program": "dft", "known_error": "In our tests on 74 crystals, none a known magnet or with a U, 83 quadrupole couplings lay typically 10% from the measured ones, but small ones can be far off, and in four salts with nearly degenerate d orbitals Fe's Mössbauer splittings were mostly 1.6 to 3 times too large."}, "notes": ["The gradients are for atoms at rest. Vzz is the tensor's principal value of largest size. A coupling is the size of eQVzz/h, for the isotope's tabulated quadrupole moment Q (Stone, IAEA, INDC(NDS)-0833, 2021). A site's number counts its element's sites in the structure's order.", "Spin–orbit coupling is left out, which can move the gradients at and beside In. In our tests it moved some heavy elements' by next to nothing, and Bi's in Bi₂Se₃ by over half.", "The gradients are those of the magnetic state, whose order, uneven filling of the orbitals or slight distortion can give a site a gradient or an asymmetry that the structure's symmetry forbids. Where it makes a site's atoms differ, the largest is given. An NQR line leaves out the hyperfine field of that order, which would split it."], "caution": "Some of these results are doubtful; see the notes after them.", "values": {"sites": {"Ba1": {"Vzz_1e21_V_per_m2": 6.37, "asymmetry": 0.0, "isotope": "137Ba", "quadrupole_coupling_size_MHz": 36.4, "highest_NQR_line_MHz": 18.2}, "Ba2": {"Vzz_1e21_V_per_m2": 9.0, "asymmetry": 0.0, "isotope": "137Ba", "quadrupole_coupling_size_MHz": 51.3, "highest_NQR_line_MHz": 25.7}, "Sr": {"Vzz_1e21_V_per_m2": -0.16, "asymmetry": 0.0, "isotope": "87Sr", "quadrupole_coupling_size_MHz": 1.19, "highest_NQR_line_MHz": 0.198}, "Ca": {"Vzz_1e21_V_per_m2": 0.2, "asymmetry": 0.0, "isotope": "43Ca", "quadrupole_coupling_size_MHz": 0.2, "highest_NQR_line_MHz": 0.043}, "In1": {"Vzz_1e21_V_per_m2": 14.3, "asymmetry": 0.0, "Vzz_axis": "along c (towards a neighbouring Ca)", "isotope": "115In", "quadrupole_coupling_size_MHz": 267, "highest_NQR_line_MHz": 44.4}, "In2": {"Vzz_1e21_V_per_m2": 3.59, "asymmetry": 0.0, "Vzz_axis": "along c (along its bonds to Ca and Sr)", "isotope": "115In", "quadrupole_coupling_size_MHz": 67.1, "highest_NQR_line_MHz": 11.2}}}, "structure": {"cell": {"a": 5.883, "c": 14.806}, "sites": [["Ba", "1a", 0, 0, 0], ["Ba", "2c", 0, 0, 0.2705], ["Sr", "2d", "1/3", "2/3", 0.417], ["Ca", "2d", "1/3", "2/3", 0.8742], ["In", "2d", "1/3", "2/3", 0.1273], ["In", "2d", "1/3", "2/3", 0.6493]], "relaxed_in": "r²SCAN", "starting_structure": "a calculated one from the Alexandria database"}, "ground_state": {"method": "r²SCAN", "program": "dft", "energy_above_hull_meV_per_atom": 97, "magnetic_order": "antiferromagnetic"}, "notes_on_the_results": {"notes": ["By Löwdin's projections, In1's p orbital along the axis of Vzz holds 0.69 electrons, and the two across it 0.91 each on average; In2's p orbital along the axis of Vzz holds 0.81 electrons, and the two across it 0.85 each on average. These counts move charge from anions to cations, so they compare only between sites with like neighbours, and to about 0.03 electron. In our tests such counts followed large changes of a gradient, but not always those of about 10%.", "At Ba1, Ba2, Sr and Ca, a coarser mesh of k-points may change the gradient by up to a quarter, or by 0.04 × 10²¹ V/m² where it is small.", "The remaining notes are on the crystal's structure and ground state.", "DFT often gives a metal weak moments that the real one lacks, so this one's may not be real."]}, "run_times": {"this_property": ["r²SCAN single point with electric field gradients, 2 runs (22 atoms, spin-polarised): 46 s (144 k-points) and 95 s (288 k-points) on 16 vCPUs (AMD EPYC).", "r²SCAN single point (22 atoms, 144 k-points, spin-polarised): 1.7 min on 16 vCPUs (Intel Xeon).", "Together these used 64 vCPU-minutes."]}}